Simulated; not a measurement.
{"material": "AgMg(110) on TiAl-ended Ti₃AlN(111) (antiperovskite structure)", "family": "metal films on conducting carbides and nitrides", "design": {"metal": "AgMg(110)", "substrate": "Ti3AlN(111):TiAl"}, "interface": "AgMg(110) on TiAl-ended Ti₃AlN(111) (antiperovskite structure)", "metal_structure": "caesium chloride", "model": "A clean film on a clean face, at 0 K. It is strained to a common cell with at least six of its atoms to a layer, and never to a smaller one or a multiple of that, even where the two lattices match, so it usually meets the face at many different sites. The work of adhesion is the work to part them, or twice the metal's surface energy if that is less. The contact angle follows from it by the Young–Dupré equation.", "method": "r²SCAN+rVV10 with PAW at 450 eV, in the DFT code. The learned potential PET-MAD searched for the face's reconstruction and the film's placing, and DFT relaxed the lowest that it found, with the ceramic's lower half held and the film's outer layers rigid. There is no dipole correction. Each material's crystal and surface energy, and an insulator's band edges, were calculated once beforehand, and aren't among this design's timed runs.", "check_against_measurements": {"summary": "The work of adhesion was compared with published wetting, mostly read at second hand (Samsonov 1980, Xiao 1996, Nicholas 1998, Frage 2002, and others). Nearly all is of liquid drops, whose works were divided by 0.78, the median ratio of the liquids' measured tensions to the calculated surface energies. Only six pairs on these crystals were scored, too few for a verdict. Changes between Ag, Cu, Co and Ni on TiN were 0.89 J/m² off, against 1.68 for predicting none. The one change of substrate was 2.7 J/m² off, against a single doubtful angle for Co on ZrN, so the least change is supported only for a change of metal. On TiN and TiC, Ag, Cu, Co and Sn came out 0.5 to 1.2 J/m² too high. Pairs that reacted in the laboratory or were disputed were left out, though some are allowed here, such as Co on TiC. The angle was not scored, and the height is unchecked. Those six are all on the rock salt structure. Two that were found later, Cu on Mo₂C and Ag on Ti₂SnC, were missed by 0.1 and 0.2 J/m². The second was calculated to wet fully, so its value is just twice silver's surface energy. The other structures are unchecked, as are films of Sb, Bi and compounds.", "properties": {"work of adhesion": {"bar": "missed, with an error in a change of 1.30 J/m² where at most 0.45 was allowed, on 4 independent changes where 8 were needed", "least_change_taken_as_resolved": "1.5 J/m²"}}}, "warnings": ["This face's ending names its highest atoms, or an ionic crystal's highest cation, which needn't make up its whole outer plane.", "The film is perfectly ordered, and none of its elements is let gather at a face. Its contact angle is only formal."], "caution": "Some of these results are doubtful; see the notes after them.", "work_of_adhesion_J_per_m2": 2.18, "work_to_part_J_per_m2": 2.86, "work_to_part_before_sides_relax_J_per_m2": 3.02, "work_to_part_by_PET_MAD_J_per_m2": 2.34, "given_back_as_sides_relax_J_per_m2": {"film": 0.11, "ceramic": 0.06}, "contact_angle_degrees": 0, "metal_surface_energy_J_per_m2": 1.09, "ceramic_surface_energy_mean_of_both_faces_J_per_m2": 2.46, "first_layer_above_highest_ceramic_atom_angstrom": 2.3, "first_layer_to_nearest_ceramic_atom": {"Ag–Ti": {"least_angstrom": 2.76, "mean_angstrom": 2.84, "film_atoms": 10, "film_atoms_near_the_least": 10, "near_means_within_angstrom": 0.35}, "Ag–Al": {"least_angstrom": 2.71, "mean_angstrom": 3.15, "film_atoms": 10, "film_atoms_near_the_least": 6, "near_means_within_angstrom": 0.35}, "Ag–N": {"least_angstrom": 3.46, "mean_angstrom": 4.11, "film_atoms": 10, "film_atoms_near_the_least": 3, "near_means_within_angstrom": 0.35}, "Mg–Ti": {"least_angstrom": 2.88, "mean_angstrom": 3.0, "film_atoms": 10, "film_atoms_near_the_least": 10, "near_means_within_angstrom": 0.35}, "Mg–Al": {"least_angstrom": 2.8, "mean_angstrom": 3.16, "film_atoms": 10, "film_atoms_near_the_least": 7, "near_means_within_angstrom": 0.35}, "Mg–N": {"least_angstrom": 3.7, "mean_angstrom": 4.37, "film_atoms": 10, "film_atoms_near_the_least": 2, "near_means_within_angstrom": 0.35}}, "in_the_top_angstrom_of_a_cell_of_the_bare_face": "1 Al and 3 Ti", "area_angstrom2": 145.9, "film_principal_strains": [0.0233, -0.0672], "angle_as_laid_between_film_shortest_in_plane_bond_and_face_shortest_repeat_degrees": 0.0, "k_mesh": [5, 1, 1], "crystals": ["Ti₃AlN is indexed in Pm-3m, with a = 4.105 Å, as DFT relaxed it. It started from the Materials Project's entry mp-10675, which PET-MAD relaxed first.", "AgMg is indexed in Pm-3m, with a = 3.288 Å, as DFT relaxed it. It started from the Crystallography Open Database's entry 1509456, which PET-MAD relaxed first."], "structure_relaxed_by_PET_MAD": {"cell_angstrom": [[5.805, 0.0, 0.0], [-2.902, 25.136, 0.0], [0.0, 0.0, 28.619]], "elements": ["Ti", "Ti", "Ti", "Ti", "Ti", "Ti", "Ti", "Ti", "Ti", "Ti", "Ti", "Ti", "Ti", "Ti", "Ti", "Al", "Al", "Al", "Al", "Al", "N", "N", "N", "N", "N", "Ti", "Ti", "Ti", "Ti", "Ti", "Ti", "Ti", "Ti", "Ti", "Ti", "Ti", "Ti", "Ti", "Ti", "Ti", "Al", "Al", "Al", "Al", "Al", "N", "N", "N", "N", "N", "Ti", "Ti", "Ti", "Ti", "Ti", "Ti", "Ti", "Ti", "Ti", "Ti", "Ti", "Ti", "Ti", "Ti", "Ti", "Al", "Al", "Al", "Al", "Al", "N", "N", "N", "N", "N", "Ti", "Ti", "Ti", "Ti", "Ti", "Ti", "Ti", "Ti", "Ti", "Ti", "Ti", "Ti", "Ti", "Ti", "Ti", "Al", "Al", "Al", "Al", "Al", "N", "N", "N", "N", "N", "Mg", "Mg", "Mg", "Mg", "Mg", "Mg", "Mg", "Mg", "Mg", "Mg", "Ag", "Ag", "Ag", "Ag", "Ag", "Ag", "Ag", "Ag", "Ag", "Ag", "Mg", "Mg", "Mg", "Mg", "Mg", "Mg", "Mg", "Mg", "Mg", "Mg", "Ag", "Ag", "Ag", "Ag", "Ag", "Ag", "Ag", "Ag", "Ag", "Ag", "Mg", "Mg", "Mg", "Mg", "Mg", "Mg", "Mg", "Mg", "Mg", "Mg", "Ag", "Ag", "Ag", "Ag", "Ag", "Ag", "Ag", "Ag", "Ag", "Ag", "Mg", "Mg", "Mg", "Mg", "Mg", "Mg", "Mg", "Mg", "Mg", "Mg", "Ag", "Ag", "Ag", "Ag", "Ag", "Ag", "Ag", "Ag", "Ag", "Ag"], "positions_angstrom": [[2.828, 23.482, 13.48], [2.943, 3.39, 13.499], [-0.06, 8.403, 13.492], [3.014, 13.428, 13.438], [-0.082, 18.468, 13.485], [-1.527, 20.932, 13.521], [4.46, 0.86, 13.455], [1.44, 5.865, 13.531], [4.376, 10.861, 13.431], [1.486, 15.911, 13.467], [1.35, 20.96, 13.472], [1.506, 0.777, 13.462], [4.283, 5.883, 13.491], [1.415, 10.868, 13.464], [-1.457, 15.939, 13.527], [-0.025, 23.444, 13.512], [0.029, 3.358, 13.527], [2.842, 8.377, 13.556], [0.077, 13.409, 13.533], [2.854, 18.449, 13.61], [2.869, 21.785, 12.323], [2.932, 1.687, 12.34], [-0.013, 6.699, 12.353], [2.894, 11.724, 12.321], [-0.006, 16.762, 12.336], [0.033, 25.141, 11.158], [-0.013, 5.022, 11.18], [2.908, 10.043, 11.16], [-0.012, 15.077, 11.18], [2.889, 20.099, 11.183], [1.454, 22.626, 11.144], [1.448, 2.502, 11.173], [4.344, 7.541, 11.173], [1.461, 12.575, 11.153], [-1.477, 17.589, 11.183], [-1.44, 22.619, 11.184], [4.354, 2.527, 11.152], [1.443, 7.533, 11.178], [-1.435, 12.542, 11.151], [1.438, 17.609, 11.181], [5.828, 0.003, 11.148], [2.892, 5.03, 11.171], [0.007, 10.045, 11.147], [2.907, 15.085, 11.152], [-0.022, 20.113, 11.151], [-0.003, 23.461, 9.962], [0.007, 3.355, 9.964], [2.897, 8.37, 9.965], [0.004, 13.411, 9.962], [2.896, 18.433, 9.969], [0.0, 21.785, 8.767], [0.0, 1.676, 8.767], [2.902, 6.703, 8.767], [0.0, 11.73, 8.767], [2.902, 16.757, 8.767], [-1.451, 24.298, 8.767], [4.354, 4.189, 8.767], [1.451, 9.216, 8.767], [-1.451, 14.244, 8.767], [1.451, 19.271, 8.767], [1.451, 24.298, 8.767], [1.451, 4.189, 8.767], [4.354, 9.216, 8.767], [1.451, 14.244, 8.767], [-1.451, 19.271, 8.767], [2.902, 21.785, 8.767], [2.902, 1.676, 8.767], [-0.0, 6.703, 8.767], [2.902, 11.73, 8.767], [-0.0, 16.757, 8.767], [5.803, 0.002, 7.55], [2.901, 5.029, 7.55], [-0.002, 10.056, 7.55], [2.901, 15.083, 7.55], [-0.002, 20.111, 7.55], [2.9, 23.498, 6.321], [2.9, 3.389, 6.321], [-0.002, 8.417, 6.321], [2.9, 13.444, 6.321], [-0.002, 18.471, 6.321], [-1.425, 20.933, 6.323], [4.38, 0.824, 6.323], [1.477, 5.852, 6.323], [4.38, 10.879, 6.323], [1.477, 15.906, 6.323], [1.419, 20.933, 6.322], [1.419, 0.824, 6.322], [4.322, 5.851, 6.322], [1.419, 10.878, 6.322], [-1.483, 15.906, 6.322], [-0.002, 23.463, 6.433], [-0.002, 3.354, 6.433], [2.901, 8.381, 6.433], [-0.002, 13.408, 6.433], [2.901, 18.436, 6.433], [2.899, 21.788, 5.5], [2.899, 1.68, 5.5], [-0.003, 6.707, 5.5], [2.899, 11.734, 5.5], [-0.003, 16.761, 5.5], [5.507, 11.794, 15.958], [4.092, 34.413, 16.052], [1.906, 14.333, 16.026], [4.314, 19.341, 16.096], [6.024, 16.838, 16.094], [2.624, 21.854, 16.092], [3.178, 26.877, 15.976], [6.86, 24.389, 15.959], [1.608, 29.386, 16.044], [5.761, 31.875, 16.09], [4.73, 14.372, 15.845], [8.468, 11.751, 15.851], [3.089, 16.822, 15.922], [5.565, 21.885, 15.894], [7.195, 19.361, 15.892], [3.993, 24.346, 15.856], [4.482, 29.368, 15.912], [0.21, 26.92, 15.892], [2.857, 31.886, 15.973], [1.233, 34.407, 15.854], [6.59, 13.04, 18.494], [2.773, 10.505, 18.417], [4.242, 15.563, 18.394], [6.187, 20.56, 18.376], [2.325, 18.086, 18.38], [4.209, 23.074, 18.417], [5.779, 28.151, 18.421], [2.113, 25.614, 18.513], [3.837, 30.65, 18.401], [1.849, 33.158, 18.382], [3.754, 12.964, 18.24], [5.668, 10.517, 18.449], [7.135, 15.637, 18.442], [3.27, 20.553, 18.48], [5.211, 18.064, 18.486], [1.28, 23.054, 18.412], [2.88, 28.179, 18.401], [5.026, 25.591, 18.287], [0.961, 30.659, 18.5], [4.733, 33.141, 18.44], [4.578, 11.794, 20.794], [3.707, 34.417, 20.794], [2.546, 14.308, 20.794], [4.288, 19.335, 20.794], [6.32, 16.821, 20.794], [2.256, 21.849, 20.794], [3.998, 26.876, 20.794], [6.029, 24.362, 20.794], [1.966, 29.389, 20.794], [5.739, 31.903, 20.794], [5.449, 14.308, 20.794], [7.481, 11.794, 20.794], [3.417, 16.821, 20.794], [5.159, 21.849, 20.794], [7.19, 19.335, 20.794], [3.127, 24.362, 20.794], [4.868, 29.39, 20.794], [1.095, 26.876, 20.794], [2.837, 31.903, 20.794], [0.805, 34.417, 20.794], [6.465, 13.051, 23.119], [2.692, 10.537, 23.119], [4.433, 15.565, 23.119], [6.174, 20.592, 23.119], [2.401, 18.078, 23.119], [4.143, 23.105, 23.119], [5.884, 28.133, 23.119], [2.111, 25.619, 23.119], [3.853, 30.646, 23.119], [1.821, 33.16, 23.119], [3.562, 13.051, 23.119], [5.594, 10.537, 23.119], [7.336, 15.565, 23.119], [3.272, 20.592, 23.119], [5.304, 18.078, 23.119], [1.24, 23.105, 23.119], [2.982, 28.133, 23.119], [5.014, 25.619, 23.119], [0.95, 30.646, 23.119], [4.723, 33.16, 23.119]]}, "structure_relaxed_by_DFT": {"cell_angstrom": [[5.805, 0.0, 0.0], [-2.902, 25.136, 0.0], [0.0, 0.0, 28.619]], "elements": ["Ti", "Ti", "Ti", "Ti", "Ti", "Ti", "Ti", "Ti", "Ti", "Ti", "Ti", "Ti", "Ti", "Ti", "Ti", "Al", "Al", "Al", "Al", "Al", "N", "N", "N", "N", "N", "Ti", "Ti", "Ti", "Ti", "Ti", "Ti", "Ti", "Ti", "Ti", "Ti", "Ti", "Ti", "Ti", "Ti", "Ti", "Al", "Al", "Al", "Al", "Al", "N", "N", "N", "N", "N", "Ti", "Ti", "Ti", "Ti", "Ti", "Ti", "Ti", "Ti", "Ti", "Ti", "Ti", "Ti", "Ti", "Ti", "Ti", "Al", "Al", "Al", "Al", "Al", "N", "N", "N", "N", "N", "Ti", "Ti", "Ti", "Ti", "Ti", "Ti", "Ti", "Ti", "Ti", "Ti", "Ti", "Ti", "Ti", "Ti", "Ti", "Al", "Al", "Al", "Al", "Al", "N", "N", "N", "N", "N", "Mg", "Mg", "Mg", "Mg", "Mg", "Mg", "Mg", "Mg", "Mg", "Mg", "Ag", "Ag", "Ag", "Ag", "Ag", "Ag", "Ag", "Ag", "Ag", "Ag", "Mg", "Mg", "Mg", "Mg", "Mg", "Mg", "Mg", "Mg", "Mg", "Mg", "Ag", "Ag", "Ag", "Ag", "Ag", "Ag", "Ag", "Ag", "Ag", "Ag", "Mg", "Mg", "Mg", "Mg", "Mg", "Mg", "Mg", "Mg", "Mg", "Mg", "Ag", "Ag", "Ag", "Ag", "Ag", "Ag", "Ag", "Ag", "Ag", "Ag", "Mg", "Mg", "Mg", "Mg", "Mg", "Mg", "Mg", "Mg", "Mg", "Mg", "Ag", "Ag", "Ag", "Ag", "Ag", "Ag", "Ag", "Ag", "Ag", "Ag"], "positions_angstrom": [[2.698, 23.526, 13.398], [3.037, 3.435, 13.438], [-0.105, 8.445, 13.442], [3.126, 13.426, 13.43], [-0.167, 18.474, 13.445], [-1.602, 20.849, 13.481], [4.522, 0.961, 13.447], [1.464, 5.85, 13.48], [4.451, 10.91, 13.392], [1.49, 15.831, 13.39], [1.247, 20.973, 13.399], [1.531, 0.728, 13.434], [4.255, 5.956, 13.462], [1.449, 10.828, 13.41], [-1.493, 15.931, 13.479], [-0.085, 23.41, 13.494], [0.068, 3.375, 13.523], [2.824, 8.383, 13.543], [0.133, 13.389, 13.518], [2.806, 18.429, 13.597], [2.842, 21.788, 12.357], [2.931, 1.682, 12.358], [0.0, 6.705, 12.361], [2.906, 11.733, 12.33], [-0.003, 16.752, 12.364], [0.068, 25.135, 11.138], [-0.03, 5.035, 11.137], [2.93, 10.059, 11.115], [-0.026, 15.091, 11.12], [2.848, 20.105, 11.143], [1.468, 22.604, 11.071], [1.453, 2.5, 11.15], [4.367, 7.543, 11.119], [1.475, 12.58, 11.123], [-1.495, 17.576, 11.159], [-1.453, 22.603, 11.156], [4.333, 2.53, 11.102], [1.443, 7.54, 11.14], [-1.437, 12.542, 11.098], [1.396, 17.604, 11.124], [5.824, 0.008, 11.158], [2.895, 5.036, 11.168], [0.015, 10.051, 11.138], [2.906, 15.075, 11.154], [-0.054, 20.106, 11.157], [-0.015, 23.462, 9.959], [0.012, 3.353, 9.963], [2.897, 8.372, 9.959], [0.011, 13.408, 9.954], [2.886, 18.428, 9.964], [0.0, 21.785, 8.767], [0.0, 1.676, 8.767], [2.902, 6.703, 8.767], [0.0, 11.73, 8.767], [2.902, 16.757, 8.767], [-1.451, 24.298, 8.767], [4.354, 4.189, 8.767], [1.451, 9.216, 8.767], [-1.451, 14.244, 8.767], [1.451, 19.271, 8.767], [1.451, 24.298, 8.767], [1.451, 4.189, 8.767], [4.354, 9.216, 8.767], [1.451, 14.244, 8.767], [-1.451, 19.271, 8.767], [2.902, 21.785, 8.767], [2.902, 1.676, 8.767], [0.0, 6.703, 8.767], [2.902, 11.73, 8.767], [0.0, 16.757, 8.767], [5.803, 0.002, 7.55], [2.901, 5.029, 7.55], [-0.002, 10.056, 7.55], [2.901, 15.083, 7.55], [-0.002, 20.111, 7.55], [2.9, 23.498, 6.321], [2.9, 3.389, 6.321], [-0.002, 8.417, 6.321], [2.9, 13.444, 6.321], [-0.002, 18.471, 6.321], [-1.425, 20.933, 6.323], [4.38, 0.824, 6.323], [1.477, 5.852, 6.323], [4.38, 10.879, 6.323], [1.477, 15.906, 6.323], [1.419, 20.933, 6.322], [1.419, 0.824, 6.322], [4.322, 5.851, 6.322], [1.419, 10.878, 6.322], [-1.483, 15.906, 6.322], [-0.002, 23.463, 6.433], [-0.002, 3.354, 6.433], [2.901, 8.381, 6.433], [-0.002, 13.408, 6.433], [2.901, 18.436, 6.433], [2.899, 21.788, 5.5], [2.899, 1.68, 5.5], [-0.003, 6.707, 5.5], [2.899, 11.734, 5.5], [-0.003, 16.761, 5.5], [5.514, 11.813, 15.91], [4.073, 34.426, 15.984], [1.981, 14.341, 15.964], [4.296, 19.341, 16.047], [6.081, 16.861, 16.048], [2.528, 21.867, 16.046], [3.202, 26.9, 15.926], [6.718, 24.416, 15.914], [1.644, 29.416, 15.984], [5.769, 31.899, 16.023], [4.844, 14.413, 15.773], [8.47, 11.751, 15.785], [3.13, 16.816, 15.826], [5.449, 21.895, 15.809], [7.179, 19.381, 15.759], [3.821, 24.334, 15.787], [4.524, 29.385, 15.826], [0.217, 26.965, 15.822], [2.869, 31.904, 15.89], [1.211, 34.433, 15.775], [6.619, 13.042, 18.397], [2.776, 10.52, 18.333], [4.266, 15.577, 18.305], [6.215, 20.573, 18.276], [2.327, 18.102, 18.276], [4.239, 23.086, 18.319], [5.822, 28.159, 18.352], [2.112, 25.621, 18.417], [3.846, 30.664, 18.311], [1.859, 33.17, 18.291], [3.774, 12.985, 18.151], [5.654, 10.53, 18.369], [7.181, 15.627, 18.379], [3.308, 20.571, 18.406], [5.224, 18.082, 18.418], [1.299, 23.072, 18.336], [2.941, 28.178, 18.335], [5.005, 25.624, 18.189], [0.97, 30.67, 18.413], [4.75, 33.157, 18.36], [4.583, 11.792, 20.691], [3.712, 34.415, 20.691], [2.551, 14.306, 20.691], [4.292, 19.333, 20.691], [6.324, 16.82, 20.691], [2.261, 21.847, 20.691], [4.002, 26.874, 20.691], [6.034, 24.36, 20.691], [1.97, 29.388, 20.691], [5.744, 31.901, 20.691], [5.453, 14.306, 20.691], [7.485, 11.792, 20.691], [3.422, 16.82, 20.691], [5.163, 21.847, 20.691], [7.195, 19.333, 20.691], [3.132, 24.36, 20.691], [4.873, 29.388, 20.691], [1.1, 26.874, 20.691], [2.841, 31.901, 20.691], [0.81, 34.415, 20.691], [6.469, 13.049, 23.015], [2.696, 10.536, 23.015], [4.438, 15.563, 23.015], [6.179, 20.59, 23.015], [2.406, 18.076, 23.015], [4.147, 23.104, 23.015], [5.889, 28.131, 23.015], [2.116, 25.617, 23.015], [3.857, 30.644, 23.015], [1.825, 33.158, 23.015], [3.567, 13.049, 23.015], [5.598, 10.536, 23.015], [7.34, 15.563, 23.015], [3.277, 20.59, 23.015], [5.308, 18.076, 23.015], [1.245, 23.104, 23.015], [2.986, 28.131, 23.015], [5.018, 25.617, 23.015], [0.955, 30.644, 23.015], [4.728, 33.158, 23.015]]}, "work_of_adhesion_is_capped": "The calculated work to part is larger than the metal's own work of cohesion, so the work of adhesion is the latter. The work to part is the interface's, and a margin of under about 0.1 J/m² doesn't settle which would break first.", "notes_on_the_results": {"warnings": ["The first layer's atoms have moved sideways against one another by 0.5 Å in rms, so that layer has turned or rearranged under the rest of the film, and the results are for that structure. In PET-MAD this placing takes 2.34 J/m² to part, against a median of 2.33 for all 16."]}, "run_times": ["search of a film's placings with PET-MAD (180 atoms): 131 s on 16 vCPUs (AMD EPYC).", "r²SCAN+rVV10 relaxation of a slab, 5 runs (80 to 180 atoms): 79 to 739 s each on 16 vCPUs (AMD EPYC, Intel Xeon)."]}